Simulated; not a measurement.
{"material": "amorphous Zr₀.₆Zn₀.₄O₁.₆ on 4H-SiC", "family": "amorphous insulators on GaN and silicon carbide", "design": {"channel": "4H-SiC", "host": "Zr", "guest": "Zn", "share": 0.4, "nitrogen": 0}, "what": "one periodic stack of amorphous Zr₀.₆Zn₀.₄O₁.₆ and 4H-SiC(0001), with two interfaces", "formula": "Zn16Zr24C120H24O76Si120", "method": "Quenched from the melt with the learned potential PET-MAD, and partly relaxed in r²SCAN with the channel's inner planes held. The barriers use this stack's line-up, HSE06 edges for the channel, and dielectric-dependent PBE0 edges for the vibrating glass. The channel is two mirrored halves, whose backs are capped with hydrogen and face each other across a gap.", "check_against_measurements": {"summary": "Barriers for holes were compared with 18 photoemission values from three groups, mostly of simple oxides on GaN. A change of insulator within one group's values was 0.63 eV off, against 1.03 eV for predicting no change, but among the metal oxides alone it was hardly better than predicting no change. Barriers for electrons failed the same check (1.6 eV off, no better than no change), and oxynitrides, the interface's own dipole and the other properties are unchecked.", "properties": {"barrier for holes": {"bar": "missed, with an error in a change of 0.63 eV, where 0.5 was allowed and predicting no change gives 1.03", "least_change_taken_as_resolved": "0.65 eV"}}, "failed": {"barrier for electrons": "an error in a change of 1.63 eV, against a bar of 0.50 and 1.60 for predicting no change"}}, "known_limit": "Against 12 measured cases on GaN and SiC, ten of this method's conduction edges were within about 0.8 eV, as often high as low. MgO's was about 3 eV too low, and that of an oxide of Al and Ti 1.5 eV too high. So a change in the barrier for electrons between insulators was no better than predicting none.", "caveats": ["By our own rule, a cell is partly crystallised if its cations' strongest Bragg peak is over half a perfect crystal's. Glassy ones have 0.15 to 0.4 of it, and some lie between.", "The hybrid's gaps of these glasses can miss those of real films by about 2 eV either way. Silica's is 9.9 eV against a measured 8.9 (Afanas'ev and Stesmans, 2000), and MgO's barriers on GaN are 2.3 eV for holes and 0.1 for electrons, against a measured 1.2 and 2.8 (Supardan and colleagues, 2019)."], "quench_ps": 14.1, "partly_crystallised": false, "strongest_bragg_peak_of_the_cations": 0.321, "barriers_ev": {"electrons": 0.428, "holes": 1.721}, "r2scan_gap_at_one_k_point_ev": 2.662, "largest_force_left_ev_angstrom": 0.071, "structure_from_learned_potential": {"lattice_angstrom": [[9.228, 5.328, 0.0], [-9.228, 5.328, 0.0], [0.0, 0.0, 46.399]], "sites_fractional": [["Si", 0.0044, 0.5059, 0.5907], ["Si", 0.1685, 0.8404, 0.5909], ["Si", 0.0031, 0.004, 0.5909], ["Si", 0.1669, 0.3376, 0.5908], ["Si", 0.3358, 0.6714, 0.5905], ["Si", 0.3349, 0.1725, 0.5913], ["Si", 0.5024, 0.5051, 0.5905], ["Si", 0.6687, 0.8385, 0.5901], ["Si", 0.5015, 0.0062, 0.5917], ["Si", 0.6677, 0.3385, 0.5913], ["Si", 0.836, 0.6715, 0.5904], ["Si", 0.8346, 0.1728, 0.5905], ["C", 0.1696, 0.6733, 0.5774], ["C", 0.3351, 0.0057, 0.5778], ["C", 0.1683, 0.171, 0.5775], ["C", 0.3345, 0.5035, 0.5774], ["C", 0.5015, 0.8388, 0.5773], ["C", 0.5012, 0.3376, 0.5775], ["C", 0.6683, 0.6706, 0.577], ["C", 0.8365, 0.0054, 0.5776], ["C", 0.6677, 0.1715, 0.5774], ["C", 0.8353, 0.5034, 0.5777], ["C", 0.0022, 0.8382, 0.5769], ["C", 0.0015, 0.3377, 0.577], ["Si", 0.1672, 0.668, 0.5365], ["Si", 0.3336, 0.001, 0.5367], ["Si", 0.1669, 0.1672, 0.5366], ["Si", 0.3334, 0.5004, 0.5365], ["Si", 0.5001, 0.8344, 0.5366], ["Si", 0.5, 0.3338, 0.5366], ["Si", 0.6668, 0.6671, 0.5363], ["Si", 0.834, 0.0009, 0.5365], ["Si", 0.6666, 0.1674, 0.5366], ["Si", 0.8335, 0.5002, 0.5367], ["Si", 0.0004, 0.8342, 0.5363], ["Si", 0.0001, 0.3339, 0.5364], ["C", 0.1667, 0.5, 0.5229], ["C", 0.3333, 0.8333, 0.5229], ["C", 0.1667, 1.0, 0.5229], ["C", 0.3333, 0.3333, 0.5229], ["C", 0.5, 0.6667, 0.5229], ["C", 0.5, 0.1667, 0.5229], ["C", 0.6667, 0.5, 0.5229], ["C", 0.8333, 0.8333, 0.5229], ["C", 0.6667, 1.0, 0.5229], ["C", 0.8333, 0.3333, 0.5229], ["C", 0.0, 0.6667, 0.5229], ["C", 0.0, 0.1667, 0.5229], ["Si", 0.1667, 0.5, 0.4821], ["Si", 0.3333, 0.8333, 0.4821], ["Si", 0.1667, 1.0, 0.4821], ["Si", 0.3333, 0.3333, 0.4821], ["Si", 0.5, 0.6667, 0.4821], ["Si", 0.5, 0.1667, 0.4821], ["Si", 0.6667, 0.5, 0.4821], ["Si", 0.8333, 0.8333, 0.4821], ["Si", 0.6667, 1.0, 0.4821], ["Si", 0.8333, 0.3333, 0.4821], ["Si", 0.0, 0.6667, 0.4821], ["Si", 0.0, 0.1667, 0.4821], ["C", 0.1667, 0.6667, 0.4685], ["C", 0.3333, 0.0, 0.4685], ["C", 0.1667, 0.1667, 0.4685], ["C", 0.3333, 0.5, 0.4685], ["C", 0.5, 0.8333, 0.4685], ["C", 0.5, 0.3333, 0.4685], ["C", 0.6667, 0.6667, 0.4685], ["C", 0.8333, 0.0, 0.4685], ["C", 0.6667, 0.1667, 0.4685], ["C", 0.8333, 0.5, 0.4685], ["C", 0.0, 0.8333, 0.4685], ["C", 0.0, 0.3333, 0.4685], ["Si", 0.1667, 0.6667, 0.4278], ["Si", 0.3333, 0.0, 0.4278], ["Si", 0.1667, 0.1667, 0.4278], ["Si", 0.3333, 0.5, 0.4278], ["Si", 0.5, 0.8333, 0.4278], ["Si", 0.5, 0.3333, 0.4278], ["Si", 0.6667, 0.6667, 0.4278], ["Si", 0.8333, 0.0, 0.4278], ["Si", 0.6667, 0.1667, 0.4278], ["Si", 0.8333, 0.5, 0.4278], ["Si", 0.0, 0.8333, 0.4278], ["Si", 0.0, 0.3333, 0.4278], ["C", 1.0, 0.5, 0.4144], ["C", 0.1667, 0.8333, 0.4144], ["C", 0.0, 0.0, 0.4144], ["C", 0.1667, 0.3333, 0.4144], ["C", 0.3333, 0.6667, 0.4144], ["C", 0.3333, 0.1667, 0.4144], ["C", 0.5, 0.5, 0.4144], ["C", 0.6667, 0.8333, 0.4144], ["C", 0.5, 1.0, 0.4144], ["C", 0.6667, 0.3333, 0.4144], ["C", 0.8333, 0.6667, 0.4144], ["C", 0.8333, 0.1667, 0.4144], ["Si", 1.0, 0.5, 0.3736], ["Si", 0.1667, 0.8333, 0.3736], ["Si", 0.0, 0.0, 0.3736], ["Si", 0.1667, 0.3333, 0.3736], ["Si", 0.3333, 0.6667, 0.3736], ["Si", 0.3333, 0.1667, 0.3736], ["Si", 0.5, 0.5, 0.3736], ["Si", 0.6667, 0.8333, 0.3736], ["Si", 0.5, 1.0, 0.3736], ["Si", 0.6667, 0.3333, 0.3736], ["Si", 0.8333, 0.6667, 0.3736], ["Si", 0.8333, 0.1667, 0.3736], ["C", 0.1667, 0.6667, 0.36], ["C", 0.3333, 0.0, 0.36], ["C", 0.1667, 0.1667, 0.36], ["C", 0.3333, 0.5, 0.36], ["C", 0.5, 0.8333, 0.36], ["C", 0.5, 0.3333, 0.36], ["C", 0.6667, 0.6667, 0.36], ["C", 0.8333, 0.0, 0.36], ["C", 0.6667, 0.1667, 0.36], ["C", 0.8333, 0.5, 0.36], ["C", 0.0, 0.8333, 0.36], ["C", 0.0, 0.3333, 0.36], ["H", 0.1667, 0.6667, 0.3369], ["H", 0.3333, 0.0, 0.3369], ["H", 0.1667, 0.1667, 0.3369], ["H", 0.3333, 0.5, 0.3369], ["H", 0.5, 0.8333, 0.3369], ["H", 0.5, 0.3333, 0.3369], ["H", 0.6667, 0.6667, 0.3369], ["H", 0.8333, 0.0, 0.3369], ["H", 0.6667, 0.1667, 0.3369], ["H", 0.8333, 0.5, 0.3369], ["H", 0.0, 0.8333, 0.3369], ["H", 0.0, 0.3333, 0.3369], ["Si", 0.9942, 0.4944, 0.0002], ["Si", 0.1671, 0.832, 0.9987], ["Si", 0.0035, 0.9985, 0.9981], ["Si", 0.163, 0.3312, 0.0007], ["Si", 0.3315, 0.6638, 0.0001], ["Si", 0.3335, 0.1693, 0.0], ["Si", 0.4975, 0.4989, 0.0017], ["Si", 0.6671, 0.8274, 0.9993], ["Si", 0.5004, 0.9944, 0.0004], ["Si", 0.6662, 0.3347, 0.9998], ["Si", 0.8328, 0.6635, 0.9998], ["Si", 0.8316, 0.1621, 0.9987], ["C", 0.1653, 0.6652, 0.013], ["C", 0.3339, 0.9997, 0.0123], ["C", 0.166, 0.1651, 0.0136], ["C", 0.3305, 0.4983, 0.0141], ["C", 0.5005, 0.8293, 0.0133], ["C", 0.4994, 0.3327, 0.0138], ["C", 0.6664, 0.664, 0.014], ["C", 0.8342, 0.9969, 0.0119], ["C", 0.6662, 0.165, 0.0126], ["C", 0.8306, 0.4979, 0.0141], ["C", 0.0011, 0.8319, 0.0125], ["C", 0.9954, 0.3279, 0.0135], ["Si", 0.1663, 0.6667, 0.0539], ["Si", 0.3332, 0.9998, 0.0539], ["Si", 0.1663, 0.1661, 0.0541], ["Si", 0.3327, 0.4999, 0.0545], ["Si", 0.5002, 0.8326, 0.0542], ["Si", 0.5, 0.3332, 0.0544], ["Si", 0.6668, 0.6665, 0.0544], ["Si", 0.8338, 0.9997, 0.0535], ["Si", 0.6671, 0.1667, 0.0539], ["Si", 0.8327, 0.4997, 0.0543], ["Si", 0.0004, 0.8332, 0.0537], ["Si", 0.9987, 0.3319, 0.0541], ["C", 0.1667, 0.5, 0.0677], ["C", 0.3333, 0.8333, 0.0677], ["C", 0.1667, 1.0, 0.0677], ["C", 0.3333, 0.3333, 0.0677], ["C", 0.5, 0.6667, 0.0677], ["C", 0.5, 0.1667, 0.0677], ["C", 0.6667, 0.5, 0.0677], ["C", 0.8333, 0.8333, 0.0677], ["C", 0.6667, 1.0, 0.0677], ["C", 0.8333, 0.3333, 0.0677], ["C", 0.0, 0.6667, 0.0677], ["C", 0.0, 0.1667, 0.0677], ["Si", 0.1667, 0.5, 0.1085], ["Si", 0.3333, 0.8333, 0.1085], ["Si", 0.1667, 1.0, 0.1085], ["Si", 0.3333, 0.3333, 0.1085], ["Si", 0.5, 0.6667, 0.1085], ["Si", 0.5, 0.1667, 0.1085], ["Si", 0.6667, 0.5, 0.1085], ["Si", 0.8333, 0.8333, 0.1085], ["Si", 0.6667, 1.0, 0.1085], ["Si", 0.8333, 0.3333, 0.1085], ["Si", 0.0, 0.6667, 0.1085], ["Si", 0.0, 0.1667, 0.1085], ["C", 0.1667, 0.6667, 0.1221], ["C", 0.3333, 0.0, 0.1221], ["C", 0.1667, 0.1667, 0.1221], ["C", 0.3333, 0.5, 0.1221], ["C", 0.5, 0.8333, 0.1221], ["C", 0.5, 0.3333, 0.1221], ["C", 0.6667, 0.6667, 0.1221], ["C", 0.8333, 0.0, 0.1221], ["C", 0.6667, 0.1667, 0.1221], ["C", 0.8333, 0.5, 0.1221], ["C", 0.0, 0.8333, 0.1221], ["C", 0.0, 0.3333, 0.1221], ["Si", 0.1667, 0.6667, 0.1628], ["Si", 0.3333, 0.0, 0.1628], ["Si", 0.1667, 0.1667, 0.1628], ["Si", 0.3333, 0.5, 0.1628], ["Si", 0.5, 0.8333, 0.1628], ["Si", 0.5, 0.3333, 0.1628], ["Si", 0.6667, 0.6667, 0.1628], ["Si", 0.8333, 0.0, 0.1628], ["Si", 0.6667, 0.1667, 0.1628], ["Si", 0.8333, 0.5, 0.1628], ["Si", 0.0, 0.8333, 0.1628], ["Si", 0.0, 0.3333, 0.1628], ["C", 1.0, 0.5, 0.1762], ["C", 0.1667, 0.8333, 0.1762], ["C", 0.0, 0.0, 0.1762], ["C", 0.1667, 0.3333, 0.1762], ["C", 0.3333, 0.6667, 0.1762], ["C", 0.3333, 0.1667, 0.1762], ["C", 0.5, 0.5, 0.1762], ["C", 0.6667, 0.8333, 0.1762], ["C", 0.5, 1.0, 0.1762], ["C", 0.6667, 0.3333, 0.1762], ["C", 0.8333, 0.6667, 0.1762], ["C", 0.8333, 0.1667, 0.1762], ["Si", 1.0, 0.5, 0.2171], ["Si", 0.1667, 0.8333, 0.2171], ["Si", 0.0, 0.0, 0.2171], ["Si", 0.1667, 0.3333, 0.2171], ["Si", 0.3333, 0.6667, 0.2171], ["Si", 0.3333, 0.1667, 0.2171], ["Si", 0.5, 0.5, 0.2171], ["Si", 0.6667, 0.8333, 0.2171], ["Si", 0.5, 1.0, 0.2171], ["Si", 0.6667, 0.3333, 0.2171], ["Si", 0.8333, 0.6667, 0.2171], ["Si", 0.8333, 0.1667, 0.2171], ["C", 0.1667, 0.6667, 0.2307], ["C", 0.3333, 0.0, 0.2307], ["C", 0.1667, 0.1667, 0.2307], ["C", 0.3333, 0.5, 0.2307], ["C", 0.5, 0.8333, 0.2307], ["C", 0.5, 0.3333, 0.2307], ["C", 0.6667, 0.6667, 0.2307], ["C", 0.8333, 0.0, 0.2307], ["C", 0.6667, 0.1667, 0.2307], ["C", 0.8333, 0.5, 0.2307], ["C", 0.0, 0.8333, 0.2307], ["C", 0.0, 0.3333, 0.2307], ["H", 0.1667, 0.6667, 0.2537], ["H", 0.3333, 0.0, 0.2537], ["H", 0.1667, 0.1667, 0.2537], ["H", 0.3333, 0.5, 0.2537], ["H", 0.5, 0.8333, 0.2537], ["H", 0.5, 0.3333, 0.2537], ["H", 0.6667, 0.6667, 0.2537], ["H", 0.8333, 0.0, 0.2537], ["H", 0.6667, 0.1667, 0.2537], ["H", 0.8333, 0.5, 0.2537], ["H", 0.0, 0.8333, 0.2537], ["H", 0.0, 0.3333, 0.2537], ["O", 0.8312, 0.1774, 0.6262], ["O", 0.5042, 0.0206, 0.6269], ["O", 0.0538, 0.6911, 0.6763], ["Zn", 0.0864, 0.2692, 0.7605], ["O", 0.4926, 0.2738, 0.7781], ["O", 0.8213, 0.6581, 0.9648], ["O", 0.5223, 0.6844, 0.6865], ["O", 0.5955, 0.7357, 0.9116], ["Zn", 0.1478, 0.6336, 0.948], ["O", 0.0029, 0.187, 0.6707], ["Zr", 0.2428, 0.0137, 0.9328], ["O", 0.5143, 0.44, 0.913], ["Zn", 0.9865, 0.7072, 0.9056], ["O", 0.1671, 0.3343, 0.9656], ["Zn", 0.5105, 0.6866, 0.646], ["O", 0.9848, 0.4883, 0.966], ["Zn", 0.0221, 0.7884, 0.8423], ["O", 0.4821, 0.5555, 0.7987], ["O", 0.1853, 0.0082, 0.8369], ["Zr", 0.5644, 0.4807, 0.771], ["O", 0.0224, 0.1412, 0.7265], ["O", 0.5104, 0.2011, 0.6748], ["O", 0.9118, 0.0074, 0.8993], ["O", 0.3864, 0.8035, 0.9036], ["O", 0.1676, 0.8485, 0.6268], ["O", 0.0248, 0.9443, 0.7724], ["Zr", 0.983, 0.7272, 0.7666], ["O", 0.2276, 0.9009, 0.734], ["O", 0.3041, 0.171, 0.7318], ["O", 0.9314, 0.7794, 0.7244], ["O", 0.776, 0.59, 0.774], ["O", 0.3471, 0.3622, 0.6778], ["Zr", 0.1841, 0.7191, 0.7114], ["Zn", 0.2712, 0.6318, 0.767], ["Zn", 0.8221, 0.9951, 0.6483], ["O", 0.1737, 0.2309, 0.7962], ["O", 0.6127, 0.8828, 0.8592], ["O", 0.3025, 0.5424, 0.8501], ["Zn", 0.5301, 0.8859, 0.7075], ["O", 0.1586, 0.3321, 0.6263], ["Zr", 0.0227, 0.3843, 0.6585], ["O", 0.0711, 0.7417, 0.8054], ["O", 0.6696, 0.8419, 0.6251], ["O", 0.6617, 0.3316, 0.9643], ["Zr", 0.9794, 0.8062, 0.6561], ["Zr", 0.1042, 0.0101, 0.7265], ["O", 0.9073, 0.8752, 0.8475], ["Zn", 0.3028, 0.1585, 0.8051], ["Zr", 0.4349, 0.4771, 0.8753], ["Zr", 0.7218, 0.718, 0.7087], ["O", 0.8479, 0.6813, 0.6252], ["O", 0.0853, 0.623, 0.7502], ["Zn", 0.2225, 0.7178, 0.6493], ["Zn", 0.4939, 0.7974, 0.9407], ["O", 0.6032, 0.6342, 0.8532], ["O", 0.5416, 0.5451, 0.7316], ["Zn", 0.85, 0.0689, 0.7053], ["Zr", 0.5255, 0.9902, 0.8816], ["Zn", 0.9063, 0.0566, 0.9387], ["Zr", 0.3499, 0.5177, 0.7105], ["O", 0.5092, 0.9853, 0.9646], ["Zr", 0.1819, 0.1908, 0.656], ["Zr", 0.9546, 0.0321, 0.8057], ["Zr", 0.1124, 0.0811, 0.8715], ["Zr", 0.3153, 0.3564, 0.9373], ["O", 0.3635, 0.7114, 0.7278], ["O", 0.0225, 0.1612, 0.8437], ["O", 0.57, 0.0363, 0.7418], ["O", 0.2164, 0.1761, 0.9127], ["O", 0.6622, 0.8093, 0.9638], ["O", 0.6891, 0.0242, 0.6796], ["O", 0.1699, 0.7336, 0.8562], ["O", 0.2882, 0.4804, 0.906], ["O", 0.5087, 0.5111, 0.6261], ["Zn", 0.344, 0.015, 0.6597], ["O", 0.3328, 0.1817, 0.9643], ["O", 0.8453, 0.8625, 0.6762], ["O", 0.3289, 0.0022, 0.7878], ["O", 0.3296, 0.6651, 0.9644], ["O", 0.1511, 0.0079, 0.6781], ["O", 0.451, 0.0157, 0.8457], ["O", 0.6967, 0.5516, 0.681], ["O", 0.0701, 0.5913, 0.9093], ["O", 0.4897, 0.4963, 0.966], ["O", 0.2421, 0.4511, 0.7488], ["O", 0.3133, 0.2853, 0.8577], ["Zr", 0.7535, 0.8274, 0.8796], ["O", 0.178, 0.839, 0.9625], ["Zr", 0.289, 0.8689, 0.8207], ["Zr", 0.6405, 0.1648, 0.941], ["O", 0.1806, 0.5225, 0.6866], ["O", 0.8166, 0.1487, 0.9623], ["O", 0.8974, 0.1444, 0.7802], ["O", 0.8388, 0.3334, 0.6753], ["O", 0.0093, 0.0038, 0.6269], ["Zr", 0.2331, 0.6292, 0.8834], ["Zn", 0.2019, 0.3484, 0.8303], ["Zn", 0.7119, 0.9979, 0.7628], ["O", 0.7035, 0.132, 0.9035], ["O", 0.0229, 0.5108, 0.6256], ["O", 0.4426, 0.0786, 0.9168], ["O", 0.7177, 0.8815, 0.7998], ["O", 0.0176, 0.0026, 0.9628], ["O", 0.3306, 0.1808, 0.6271], ["Zr", 0.5441, 0.7373, 0.8208], ["O", 0.3407, 0.671, 0.6259], ["O", 0.1208, 0.91, 0.8985], ["Zr", 0.6647, 0.626, 0.9368], ["O", 0.7133, 0.8853, 0.7287], ["Zr", 0.4184, 0.0886, 0.7506], ["Zr", 0.5488, 0.3997, 0.6588], ["Zr", 0.6665, 0.1712, 0.6563], ["O", 0.3724, 0.752, 0.8015], ["O", 0.8038, 0.6828, 0.9023], ["O", 0.6594, 0.3387, 0.6269], ["O", 0.3481, 0.8583, 0.681]]}, "structure_after_r2scan": {"lattice_angstrom": [[9.228, 5.328, 0.0], [-9.228, 5.328, 0.0], [0.0, 0.0, 46.399]], "sites_fractional": [["Si", 0.0039, 0.5036, 0.5907], ["Si", 0.1678, 0.8383, 0.5909], ["Si", 0.002, 0.0013, 0.5908], ["Si", 0.166, 0.335, 0.5909], ["Si", 0.3354, 0.669, 0.5905], ["Si", 0.3342, 0.1705, 0.5912], ["Si", 0.5019, 0.5029, 0.5905], ["Si", 0.6677, 0.8362, 0.5901], ["Si", 0.5004, 0.0033, 0.5915], ["Si", 0.6668, 0.3359, 0.5912], ["Si", 0.8351, 0.6693, 0.5902], ["Si", 0.8336, 0.1706, 0.5905], ["C", 0.1691, 0.6713, 0.5775], ["C", 0.3343, 0.0037, 0.5778], ["C", 0.1674, 0.1688, 0.5775], ["C", 0.3339, 0.5012, 0.5775], ["C", 0.5008, 0.8365, 0.5773], ["C", 0.5008, 0.3357, 0.5775], ["C", 0.6678, 0.6689, 0.577], ["C", 0.8357, 0.0035, 0.5777], ["C", 0.6669, 0.1693, 0.5774], ["C", 0.8348, 0.5013, 0.5778], ["C", 0.0015, 0.836, 0.5768], ["C", 0.0008, 0.3357, 0.5771], ["Si", 0.1671, 0.6677, 0.5366], ["Si", 0.3335, 0.0006, 0.5367], ["Si", 0.1667, 0.1669, 0.5366], ["Si", 0.3333, 0.5, 0.5366], ["Si", 0.4999, 0.834, 0.5366], ["Si", 0.5, 0.3335, 0.5366], ["Si", 0.6667, 0.6668, 0.5364], ["Si", 0.8339, 0.0006, 0.5366], ["Si", 0.6665, 0.1671, 0.5366], ["Si", 0.8334, 0.4998, 0.5367], ["Si", 0.0004, 0.8339, 0.5363], ["Si", 1.0, 0.3336, 0.5364], ["C", 0.1667, 0.5, 0.5229], ["C", 0.3333, 0.8333, 0.5229], ["C", 0.1667, 1.0, 0.5229], ["C", 0.3333, 0.3333, 0.5229], ["C", 0.5, 0.6667, 0.5229], ["C", 0.5, 0.1667, 0.5229], ["C", 0.6667, 0.5, 0.5229], ["C", 0.8333, 0.8333, 0.5229], ["C", 0.6667, 1.0, 0.5229], ["C", 0.8333, 0.3333, 0.5229], ["C", 0.0, 0.6667, 0.5229], ["C", 0.0, 0.1667, 0.5229], ["Si", 0.1667, 0.5, 0.4821], ["Si", 0.3333, 0.8333, 0.4821], ["Si", 0.1667, 1.0, 0.4821], ["Si", 0.3333, 0.3333, 0.4821], ["Si", 0.5, 0.6667, 0.4821], ["Si", 0.5, 0.1667, 0.4821], ["Si", 0.6667, 0.5, 0.4821], ["Si", 0.8333, 0.8333, 0.4821], ["Si", 0.6667, 1.0, 0.4821], ["Si", 0.8333, 0.3333, 0.4821], ["Si", 0.0, 0.6667, 0.4821], ["Si", 0.0, 0.1667, 0.4821], ["C", 0.1667, 0.6667, 0.4685], ["C", 0.3333, 0.0, 0.4685], ["C", 0.1667, 0.1667, 0.4685], ["C", 0.3333, 0.5, 0.4685], ["C", 0.5, 0.8333, 0.4685], ["C", 0.5, 0.3333, 0.4685], ["C", 0.6667, 0.6667, 0.4685], ["C", 0.8333, 0.0, 0.4685], ["C", 0.6667, 0.1667, 0.4685], ["C", 0.8333, 0.5, 0.4685], ["C", 0.0, 0.8333, 0.4685], ["C", 0.0, 0.3333, 0.4685], ["Si", 0.1667, 0.6667, 0.4278], ["Si", 0.3333, 0.0, 0.4278], ["Si", 0.1667, 0.1667, 0.4278], ["Si", 0.3333, 0.5, 0.4278], ["Si", 0.5, 0.8333, 0.4278], ["Si", 0.5, 0.3333, 0.4278], ["Si", 0.6667, 0.6667, 0.4278], ["Si", 0.8333, 0.0, 0.4278], ["Si", 0.6667, 0.1667, 0.4278], ["Si", 0.8333, 0.5, 0.4278], ["Si", 0.0, 0.8333, 0.4278], ["Si", 0.0, 0.3333, 0.4278], ["C", 1.0, 0.5, 0.4144], ["C", 0.1667, 0.8333, 0.4144], ["C", 0.0, 0.0, 0.4144], ["C", 0.1667, 0.3333, 0.4144], ["C", 0.3333, 0.6667, 0.4144], ["C", 0.3333, 0.1667, 0.4144], ["C", 0.5, 0.5, 0.4144], ["C", 0.6667, 0.8333, 0.4144], ["C", 0.5, 1.0, 0.4144], ["C", 0.6667, 0.3333, 0.4144], ["C", 0.8333, 0.6667, 0.4144], ["C", 0.8333, 0.1667, 0.4144], ["Si", 1.0, 0.5, 0.3736], ["Si", 0.1667, 0.8333, 0.3736], ["Si", 0.0, 0.0, 0.3736], ["Si", 0.1667, 0.3333, 0.3736], ["Si", 0.3333, 0.6667, 0.3736], ["Si", 0.3333, 0.1667, 0.3736], ["Si", 0.5, 0.5, 0.3736], ["Si", 0.6667, 0.8333, 0.3736], ["Si", 0.5, 1.0, 0.3736], ["Si", 0.6667, 0.3333, 0.3736], ["Si", 0.8333, 0.6667, 0.3736], ["Si", 0.8333, 0.1667, 0.3736], ["C", 0.1667, 0.6667, 0.36], ["C", 0.3333, 0.0, 0.36], ["C", 0.1667, 0.1667, 0.36], ["C", 0.3333, 0.5, 0.36], ["C", 0.5, 0.8333, 0.36], ["C", 0.5, 0.3333, 0.36], ["C", 0.6667, 0.6667, 0.36], ["C", 0.8333, 0.0, 0.36], ["C", 0.6667, 0.1667, 0.36], ["C", 0.8333, 0.5, 0.36], ["C", 0.0, 0.8333, 0.36], ["C", 0.0, 0.3333, 0.36], ["H", 0.1667, 0.6667, 0.3369], ["H", 0.3333, 0.0, 0.3369], ["H", 0.1667, 0.1667, 0.3369], ["H", 0.3333, 0.5, 0.3369], ["H", 0.5, 0.8333, 0.3369], ["H", 0.5, 0.3333, 0.3369], ["H", 0.6667, 0.6667, 0.3369], ["H", 0.8333, 0.0, 0.3369], ["H", 0.6667, 0.1667, 0.3369], ["H", 0.8333, 0.5, 0.3369], ["H", 0.0, 0.8333, 0.3369], ["H", 0.0, 0.3333, 0.3369], ["Si", 0.993, 0.4932, 0.0002], ["Si", 0.1657, 0.8306, 0.9989], ["Si", 0.0025, 0.9977, 0.9981], ["Si", 0.1629, 0.3307, 0.0007], ["Si", 0.3303, 0.6629, 0.0002], ["Si", 0.3325, 0.1681, 0.9999], ["Si", 0.497, 0.4981, 0.0016], ["Si", 0.6663, 0.8266, 0.9997], ["Si", 0.4999, 0.9933, 0.0004], ["Si", 0.6652, 0.333, 0.9997], ["Si", 0.8315, 0.6623, 0.9997], ["Si", 0.8312, 0.1613, 0.9986], ["C", 0.1641, 0.664, 0.0131], ["C", 0.3334, 0.9988, 0.0122], ["C", 0.1654, 0.1644, 0.0135], ["C", 0.3303, 0.4977, 0.014], ["C", 0.4995, 0.8284, 0.0135], ["C", 0.4988, 0.3317, 0.0136], ["C", 0.6656, 0.6629, 0.0141], ["C", 0.8336, 0.9963, 0.0121], ["C", 0.6657, 0.164, 0.0126], ["C", 0.8297, 0.4969, 0.0139], ["C", 0.9998, 0.8308, 0.0124], ["C", 0.9955, 0.3274, 0.0134], ["Si", 0.166, 0.6664, 0.0539], ["Si", 0.3331, 0.9998, 0.0538], ["Si", 0.1661, 0.166, 0.0541], ["Si", 0.3326, 0.4998, 0.0545], ["Si", 0.5, 0.8322, 0.0542], ["Si", 0.4999, 0.3331, 0.0543], ["Si", 0.6666, 0.666, 0.0544], ["Si", 0.8338, 0.9996, 0.0535], ["Si", 0.667, 0.1665, 0.0539], ["Si", 0.8324, 0.4995, 0.0542], ["Si", 0.0, 0.8329, 0.0536], ["Si", 0.9987, 0.3317, 0.0541], ["C", 0.1667, 0.5, 0.0677], ["C", 0.3333, 0.8333, 0.0677], ["C", 0.1667, 1.0, 0.0677], ["C", 0.3333, 0.3333, 0.0677], ["C", 0.5, 0.6667, 0.0677], ["C", 0.5, 0.1667, 0.0677], ["C", 0.6667, 0.5, 0.0677], ["C", 0.8333, 0.8333, 0.0677], ["C", 0.6667, 1.0, 0.0677], ["C", 0.8333, 0.3333, 0.0677], ["C", 0.0, 0.6667, 0.0677], ["C", 0.0, 0.1667, 0.0677], ["Si", 0.1667, 0.5, 0.1085], ["Si", 0.3333, 0.8333, 0.1085], ["Si", 0.1667, 1.0, 0.1085], ["Si", 0.3333, 0.3333, 0.1085], ["Si", 0.5, 0.6667, 0.1085], ["Si", 0.5, 0.1667, 0.1085], ["Si", 0.6667, 0.5, 0.1085], ["Si", 0.8333, 0.8333, 0.1085], ["Si", 0.6667, 1.0, 0.1085], ["Si", 0.8333, 0.3333, 0.1085], ["Si", 0.0, 0.6667, 0.1085], ["Si", 0.0, 0.1667, 0.1085], ["C", 0.1667, 0.6667, 0.1221], ["C", 0.3333, 0.0, 0.1221], ["C", 0.1667, 0.1667, 0.1221], ["C", 0.3333, 0.5, 0.1221], ["C", 0.5, 0.8333, 0.1221], ["C", 0.5, 0.3333, 0.1221], ["C", 0.6667, 0.6667, 0.1221], ["C", 0.8333, 0.0, 0.1221], ["C", 0.6667, 0.1667, 0.1221], ["C", 0.8333, 0.5, 0.1221], ["C", 0.0, 0.8333, 0.1221], ["C", 0.0, 0.3333, 0.1221], ["Si", 0.1667, 0.6667, 0.1628], ["Si", 0.3333, 0.0, 0.1628], ["Si", 0.1667, 0.1667, 0.1628], ["Si", 0.3333, 0.5, 0.1628], ["Si", 0.5, 0.8333, 0.1628], ["Si", 0.5, 0.3333, 0.1628], ["Si", 0.6667, 0.6667, 0.1628], ["Si", 0.8333, 0.0, 0.1628], ["Si", 0.6667, 0.1667, 0.1628], ["Si", 0.8333, 0.5, 0.1628], ["Si", 0.0, 0.8333, 0.1628], ["Si", 0.0, 0.3333, 0.1628], ["C", 1.0, 0.5, 0.1762], ["C", 0.1667, 0.8333, 0.1762], ["C", 0.0, 0.0, 0.1762], ["C", 0.1667, 0.3333, 0.1762], ["C", 0.3333, 0.6667, 0.1762], ["C", 0.3333, 0.1667, 0.1762], ["C", 0.5, 0.5, 0.1762], ["C", 0.6667, 0.8333, 0.1762], ["C", 0.5, 1.0, 0.1762], ["C", 0.6667, 0.3333, 0.1762], ["C", 0.8333, 0.6667, 0.1762], ["C", 0.8333, 0.1667, 0.1762], ["Si", 1.0, 0.5, 0.2171], ["Si", 0.1667, 0.8333, 0.2171], ["Si", 0.0, 0.0, 0.2171], ["Si", 0.1667, 0.3333, 0.2171], ["Si", 0.3333, 0.6667, 0.2171], ["Si", 0.3333, 0.1667, 0.2171], ["Si", 0.5, 0.5, 0.2171], ["Si", 0.6667, 0.8333, 0.2171], ["Si", 0.5, 1.0, 0.2171], ["Si", 0.6667, 0.3333, 0.2171], ["Si", 0.8333, 0.6667, 0.2171], ["Si", 0.8333, 0.1667, 0.2171], ["C", 0.1667, 0.6667, 0.2307], ["C", 0.3333, 0.0, 0.2307], ["C", 0.1667, 0.1667, 0.2307], ["C", 0.3333, 0.5, 0.2307], ["C", 0.5, 0.8333, 0.2307], ["C", 0.5, 0.3333, 0.2307], ["C", 0.6667, 0.6667, 0.2307], ["C", 0.8333, 0.0, 0.2307], ["C", 0.6667, 0.1667, 0.2307], ["C", 0.8333, 0.5, 0.2307], ["C", 0.0, 0.8333, 0.2307], ["C", 0.0, 0.3333, 0.2307], ["H", 0.1667, 0.6667, 0.2537], ["H", 0.3333, 0.0, 0.2537], ["H", 0.1667, 0.1667, 0.2537], ["H", 0.3333, 0.5, 0.2537], ["H", 0.5, 0.8333, 0.2537], ["H", 0.5, 0.3333, 0.2537], ["H", 0.6667, 0.6667, 0.2537], ["H", 0.8333, 0.0, 0.2537], ["H", 0.6667, 0.1667, 0.2537], ["H", 0.8333, 0.5, 0.2537], ["H", 0.0, 0.8333, 0.2537], ["H", 0.0, 0.3333, 0.2537], ["O", 0.8304, 0.1749, 0.6263], ["O", 0.5021, 0.0145, 0.6268], ["O", 0.0514, 0.6824, 0.6759], ["Zn", 0.0851, 0.2542, 0.7603], ["O", 0.4837, 0.2584, 0.7795], ["O", 0.8185, 0.6573, 0.9646], ["O", 0.5186, 0.6735, 0.6865], ["O", 0.6005, 0.7507, 0.9126], ["Zn", 0.1435, 0.6289, 0.9481], ["O", 0.9986, 0.1785, 0.6706], ["Zr", 0.2383, 0.0093, 0.9332], ["O", 0.5121, 0.4453, 0.9125], ["Zn", 0.9815, 0.7023, 0.9044], ["O", 0.1675, 0.3336, 0.9655], ["Zn", 0.5091, 0.6827, 0.646], ["O", 0.9813, 0.4849, 0.9661], ["Zn", 0.0029, 0.771, 0.8413], ["O", 0.4813, 0.5465, 0.799], ["O", 0.1673, 0.991, 0.8362], ["Zr", 0.5547, 0.465, 0.7709], ["O", 0.0214, 0.1282, 0.726], ["O", 0.5071, 0.1926, 0.6744], ["O", 0.9122, 0.0054, 0.8987], ["O", 0.3749, 0.7902, 0.9024], ["O", 0.166, 0.845, 0.6269], ["O", 0.0176, 0.9285, 0.7717], ["Zr", 0.9743, 0.7104, 0.7657], ["O", 0.2241, 0.8871, 0.7343], ["O", 0.3019, 0.1572, 0.7321], ["O", 0.9286, 0.7658, 0.7236], ["O", 0.7667, 0.5742, 0.7727], ["O", 0.3441, 0.3529, 0.6776], ["Zr", 0.1817, 0.7069, 0.7107], ["Zn", 0.2658, 0.6186, 0.7667], ["Zn", 0.8223, 0.9895, 0.6481], ["O", 0.1689, 0.2149, 0.7963], ["O", 0.6054, 0.8777, 0.8582], ["O", 0.2846, 0.5227, 0.8501], ["Zn", 0.5269, 0.8749, 0.7075], ["O", 0.1556, 0.326, 0.6264], ["Zr", 0.0167, 0.375, 0.6581], ["O", 0.0579, 0.7254, 0.8049], ["O", 0.6685, 0.8388, 0.6253], ["O", 0.658, 0.3261, 0.9641], ["Zr", 0.9764, 0.7983, 0.656], ["Zr", 0.1023, 0.9972, 0.7261], ["O", 0.8884, 0.8584, 0.8454], ["Zn", 0.3021, 0.1477, 0.8066], ["Zr", 0.4229, 0.4633, 0.8746], ["Zr", 0.7175, 0.7047, 0.7087], ["O", 0.846, 0.6772, 0.6251], ["O", 0.0813, 0.61, 0.7497], ["Zn", 0.2152, 0.708, 0.6484], ["Zn", 0.4905, 0.7982, 0.9414], ["O", 0.5894, 0.6275, 0.8543], ["O", 0.5372, 0.5325, 0.7314], ["Zn", 0.8475, 0.0523, 0.7049], ["Zr", 0.5146, 0.9785, 0.8819], ["Zn", 0.9027, 0.0518, 0.9384], ["Zr", 0.3466, 0.5057, 0.71], ["O", 0.5096, 0.9827, 0.9645], ["Zr", 0.1784, 0.183, 0.6557], ["Zr", 0.9519, 0.0168, 0.8057], ["Zr", 0.111, 0.0744, 0.8718], ["Zr", 0.3153, 0.3538, 0.9376], ["O", 0.3597, 0.6987, 0.7275], ["O", 0.016, 0.1483, 0.8437], ["O", 0.5645, 0.0215, 0.7423], ["O", 0.218, 0.1744, 0.9122], ["O", 0.6614, 0.8087, 0.9644], ["O", 0.6865, 0.0159, 0.6797], ["O", 0.1467, 0.7132, 0.8563], ["O", 0.2819, 0.4733, 0.9059], ["O", 0.5078, 0.5067, 0.6262], ["Zn", 0.3402, 0.0048, 0.6596], ["O", 0.3312, 0.1794, 0.964], ["O", 0.8432, 0.8549, 0.6765], ["O", 0.32, 0.9851, 0.7885], ["O", 0.3266, 0.6645, 0.9644], ["O", 0.1499, 0.0003, 0.6777], ["O", 0.4282, 0.9963, 0.8469], ["O", 0.6952, 0.5436, 0.6803], ["O", 0.0598, 0.5816, 0.9099], ["O", 0.4892, 0.4963, 0.9658], ["O", 0.2409, 0.4385, 0.7487], ["O", 0.3105, 0.2707, 0.8563], ["Zr", 0.7479, 0.8263, 0.8793], ["O", 0.1761, 0.8365, 0.9626], ["Zr", 0.2726, 0.849, 0.821], ["Zr", 0.64, 0.1611, 0.9409], ["O", 0.1752, 0.5104, 0.6866], ["O", 0.8151, 0.1464, 0.9622], ["O", 0.8962, 0.1303, 0.7799], ["O", 0.8341, 0.3267, 0.6751], ["O", 0.0073, 0.9986, 0.6268], ["Zr", 0.218, 0.6131, 0.8834], ["Zn", 0.1902, 0.334, 0.8298], ["Zn", 0.709, 0.9853, 0.7628], ["O", 0.6964, 0.1189, 0.9033], ["O", 0.0226, 0.5073, 0.6258], ["O", 0.4376, 0.0705, 0.9172], ["O", 0.7114, 0.8702, 0.7989], ["O", 0.0165, 0.0018, 0.9627], ["O", 0.3297, 0.1785, 0.6271], ["Zr", 0.5396, 0.7301, 0.8205], ["O", 0.3398, 0.6673, 0.6259], ["O", 0.1172, 0.9059, 0.8986], ["Zr", 0.6635, 0.6315, 0.9371], ["O", 0.7096, 0.8727, 0.7285], ["Zr", 0.4129, 0.0727, 0.7516], ["Zr", 0.5454, 0.3909, 0.6581], ["Zr", 0.6628, 0.1616, 0.6563], ["O", 0.3617, 0.7361, 0.8019], ["O", 0.7989, 0.6826, 0.9019], ["O", 0.6574, 0.3326, 0.6269], ["O", 0.3442, 0.8478, 0.6809]]}, "definitions": "The barrier for holes is the channel's valence edge less the insulator's, and that for electrons is the insulator's conduction edge less the channel's. By our own rule, the glass's valence edge passes over one filled level for every 20 anions, which in oxides usually puts it 0.2 to 0.7 eV under the highest, and with nitrogen can put it further. Its conduction edge passes over up to as many empty levels that are spread over fewer than ten atoms.", "run_times": ["r²SCAN and HSE06 on the channel's crystal (8 atoms): 8 s on 16 vCPUs (Intel Xeon).", "melt, quench and vibrations of the glass with PET-MAD, 6 runs (109 atoms): 2,096 to 2,521 s each on 4 vCPUs (AMD EPYC).", "r²SCAN relaxation of the glass in the DFT code, 6 runs (109 atoms): 171 to 1,187 s each on 16 vCPUs (AMD EPYC, Intel Xeon).", "levels of the glass in the DFT code, once with HSE06 and twice with dielectric-dependent PBE0, 6 runs (109 atoms): 314 to 492 s each on 16 vCPUs (AMD EPYC, Intel Xeon).", "melt and quench of the insulator on the channel with PET-MAD, 10 runs (284 atoms): 962 to 2,469 s each on 16 vCPUs (AMD EPYC).", "r²SCAN relaxation of the stack in the DFT code, 10 runs (380 atoms): 223 to 596 s each on 16 vCPUs (Intel Xeon)."]}